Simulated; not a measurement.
{"material": "amorphous SiO₂/largely crystalline HfO₂ with an oxide layer of Dy, at 3.6×10¹⁴ cations/cm²", "family": "thinner and thicker dipole layers between amorphous silica and largely crystalline hafnia", "design": {"dopant": "Dy", "codopant": null, "share": 50, "cations": 4}, "added_cations_1e14_per_cm2": {"Dy": 3.63}, "method": "Learned potentials made this structure. NEP89 quenched the two films, and PET-MAD relaxed them, and then, with every mass set to 25 u, melted the middle of the stack at 5000 K, held it at 3200 K for 4.5 ps, cooled it to 1400 K in 9 ps and then to 100 K, and relaxed it. r²SCAN in our DFT code at 500 eV (PAW, Γ point, dipole correction) then relaxed it for up to 12 steps, towards 0.12 eV/Å. Atoms tagged 0 stayed where the potentials put them, and those tagged 2 moved as one body. The undoped stacks' and crystalline oxides' values were calculated beforehand in our DFT code, with the same PAW files. A threshold shift is the vacuum step of a blank, which is the same stack with a layer of HfO₂, less this stack's. The learned potential is poor for open 4f shells, so it melted Y in place of Dy, and only the DFT relaxation tells the two apart. There Dy is trivalent, with its 4f electrons held in the core, so their levels are left out of the gap. The blank's layer has as many cations as this one. What HSE06 adds to the blank is taken from a blank with eight. No cell was tested for whether bonds still join the silica to the hafnia.", "check_against_measurements": "At this dose the method failed its check. With La, Al and Y, mean shifts from the blank were 0.165 V off, where predicting no shift gives 0.166, though the three came out in the measured order. From the stack with no layer, which wasn't the check's zero, they were 0.05 V off. The measured values were interpolated or scaled from other doses, and the other elements and quantities are unchecked at this one. Measured with Dy alone, in other stacks: about −0.25 V from a 1 nm cap, of which an unknown share reached the interface (Van Elshocht et al., Journal of Vacuum Science and Technology B 27, 209, 2009).", "limits": "There is no silicon channel, gate metal or fixed charge, and the layer was put at the interface by hand. The potentials have no explicit long-range electrostatics. PET-MAD's energies favour large dipoles more than r²SCAN's do, so it probably exaggerates differences between layers. The slab's free faces can set its gap. The melt's height is fixed by an assumed volume for each oxide, which the added thickness mostly repeats.", "note": "This is one small glass. Its step scatters from glass to glass by 0.6 to 1.2 V, depending on the layer, so only the mean of many is a prediction. A state's shares are as our DFT code divides it among the atoms, and another division would give other shares.", "caution": "Some of these results are doubtful; see the notes after them.", "zero_of_the_shifts": "The blank only adds HfO₂ to HfO₂, which should shift nothing, yet its vacuum step lies 0.21 ± 0.05 V from that of the stack with no layer, for an unknown cause. So the zero of these shifts is unsure by about that much, and those from the blank were mostly more negative than the measured ones. This layer's mean shift is negative from the blank and positive from the stack with no layer, so the calculation doesn't show which way it moves a threshold.", "threshold_shift_of_all_cells_V": {"mean": -0.096, "standard_error": 0.072, "cells": 127, "mean_from_the_stack_with_no_layer": 0.116}, "r2SCAN": {"vacuum_step_hafnia_less_silica_eV": -1.825, "slab_gap_eV": 3.62, "highest_filled_state_shares": {"O": 0.95, "Si": 0.03, "Hf": 0.01, "Dy": 0.02}, "lowest_empty_state_shares": {"O": 0.41, "Si": 0.0, "Hf": 0.58, "Dy": 0.0}, "threshold_shift_V": 0.437, "largest_force_left_eV_per_angstrom": 0.093, "dopants": {"Dy": {"effective_coordination_number": 5.16, "oxygen_bond_angstrom": 2.268, "share_of_its_oxygens_on_Si": 0.65, "share_of_its_oxygens_on_Hf": 0.55}}, "Si_O_Si_bridges": 40, "oxygens_on_one_Si": 16, "O_O_bonds": 0}, "structure_from_the_learned_potentials": {"cell_angstrom": [10.5, 10.5, 28.0], "elements": "O O Si O Si O O O O O Si Si O O O O O O O Si O O Si O O O O O Si O O O O Si O Si O Si O O Si O O O Si O O O Si O Si Si Si Si Si O O O O O O O O O Si Si Si Si O Si O Si O O O Hf O O O O O O O Hf Hf O O O O O Hf Hf O O O O O O Hf Hf O O Hf O Hf O O Hf Hf O Hf Hf O O Hf O Hf O O Hf O O O O O O Hf O Hf O O Hf O O O Hf O Hf Hf O O Hf Hf O O Dy O O Dy Dy Dy O O O", "tags": "1110110010000111110001001100101010111010100110110100000000110000011111112122121211122221112122111121111112211221122212222121222211221112112221121111111111", "positions_angstrom": [[4.001, 6.269, 14.893], [10.192, 4.151, 9.556], [1.446, 0.7, 9.511], [2.556, 7.418, 8.819], [5.28, 7.13, 15.409], [7.99, 9.814, 15.23], [2.048, 0.667, 7.992], [3.734, 3.728, 6.058], [4.851, 8.686, 15.627], [0.396, 8.59, 7.774], [4.088, 7.032, 8.469], [5.14, 9.681, 6.94], [4.251, 5.845, 7.381], [0.619, 9.973, 15.495], [4.785, 9.105, 12.247], [10.415, 2.715, 11.922], [0.295, 7.227, 10.018], [2.67, 0.334, 13.837], [7.866, 5.01, 7.669], [4.957, 4.532, 6.743], [5.914, 10.472, 8.141], [8.336, 10.409, 9.168], [1.022, 4.642, 8.632], [4.654, 8.32, 7.679], [9.719, 10.174, 13.36], [6.436, 8.949, 10.299], [7.579, 8.41, 7.97], [7.849, 2.363, 8.409], [8.78, 2.458, 12.258], [9.134, 9.117, 5.898], [2.476, 1.306, 10.563], [1.551, 3.405, 7.72], [6.816, 4.601, 9.931], [1.189, 8.236, 9.122], [7.395, 8.787, 12.767], [1.255, 6.346, 11.013], [6.464, 6.75, 11.648], [7.139, 3.821, 8.489], [2.187, 4.197, 15.313], [9.204, 5.132, 5.526], [2.543, 5.791, 15.437], [6.347, 9.361, 5.864], [3.873, 10.435, 6.266], [1.901, 5.206, 9.925], [6.132, 8.431, 11.792], [7.524, 7.031, 5.783], [5.08, 4.601, 11.928], [10.423, 1.372, 9.352], [2.306, 0.413, 6.408], [1.334, 9.611, 9.946], [7.704, 5.474, 6.121], [7.001, 9.549, 8.964], [0.225, 5.644, 5.914], [2.143, 3.384, 6.178], [7.676, 8.526, 6.344], [5.615, 3.677, 7.96], [6.231, 4.824, 5.714], [2.024, 1.841, 5.675], [4.788, 6.421, 9.804], [8.258, 1.692, 10.947], [0.423, 7.21, 5.458], [0.58, 5.734, 7.508], [1.295, 9.807, 5.743], [1.266, 4.502, 5.349], [0.193, 8.676, 6.183], [5.744, 5.506, 10.766], [10.067, 4.117, 11.179], [8.797, 1.406, 9.442], [0.152, 5.453, 11.882], [8.571, 9.125, 13.815], [0.524, 2.28, 14.768], [5.208, 3.364, 13.054], [9.276, 6.791, 20.816], [6.005, 3.91, 14.388], [7.526, 9.543, 22.59], [5.779, 8.254, 22.21], [5.632, 9.175, 18.056], [2.28, 4.271, 20.626], [2.672, 8.941, 17.662], [4.03, 1.861, 22.648], [9.024, 2.544, 16.496], [6.625, 6.646, 14.603], [6.673, 3.619, 17.452], [9.282, 3.012, 22.214], [0.528, 0.427, 21.115], [5.784, 4.262, 20.629], [0.532, 1.861, 22.643], [3.982, 0.756, 18.941], [0.259, 8.156, 18.032], [7.927, 8.297, 17.981], [9.277, 8.255, 22.208], [9.241, 6.767, 18.445], [4.023, 9.545, 22.584], [7.527, 7.103, 22.636], [3.986, 3.321, 18.38], [9.445, 7.749, 13.903], [4.063, 6.641, 19.09], [5.793, 6.398, 16.838], [7.528, 5.672, 21.11], [7.398, 10.06, 17.262], [7.44, 6.028, 19.103], [8.69, 4.728, 14.632], [5.921, 7.27, 18.653], [0.652, 0.778, 18.956], [2.14, 7.108, 18.562], [4.025, 7.105, 22.636], [4.028, 4.3, 22.582], [2.46, 2.045, 14.809], [0.867, 9.888, 17.407], [0.524, 9.546, 22.58], [4.026, 5.674, 21.11], [7.092, 4.784, 15.86], [7.539, 1.033, 18.853], [7.532, 1.859, 22.651], [4.029, 0.427, 21.122], [0.53, 4.302, 22.577], [2.409, 2.265, 18.629], [5.782, 9.513, 20.631], [2.279, 6.793, 20.812], [5.782, 3.009, 22.216], [2.281, 1.541, 20.828], [1.982, 7.324, 12.016], [5.778, 6.787, 20.82], [0.537, 5.916, 19.065], [2.276, 9.517, 20.626], [9.28, 4.266, 20.626], [2.281, 3.013, 22.212], [5.781, 1.538, 20.834], [4.208, 10.103, 17.023], [9.397, 0.24, 17.226], [9.279, 1.542, 20.83], [7.53, 0.424, 21.123], [0.657, 3.137, 17.986], [8.949, 5.548, 16.984], [2.418, 6.008, 17.044], [2.277, 8.257, 22.205], [2.618, 1.183, 16.766], [5.701, 2.299, 18.456], [0.527, 5.676, 21.104], [7.533, 4.299, 22.584], [9.272, 9.516, 20.629], [9.485, 1.984, 18.333], [9.571, 0.958, 15.049], [0.528, 7.106, 22.632], [5.719, 2.03, 12.32], [10.446, 4.249, 15.924], [5.762, 0.953, 16.863], [1.361, 6.689, 14.818], [3.964, 0.719, 12.078], [8.23, 6.112, 13.112], [1.145, 8.542, 13.711], [8.431, 1.958, 13.706], [3.688, 2.853, 13.469], [8.517, 4.112, 11.858]]}, "structure_after_r2SCAN": {"cell_angstrom": [10.5, 10.5, 28.0], "elements": "O O Si O Si O O O O O Si Si O O O O O O O Si O O Si O O O O O Si O O O O Si O Si O Si O O Si O O O Si O O O Si O Si Si Si Si Si O O O O O O O O O Si Si Si Si O Si O Si O O O Hf O O O O O O O Hf Hf O O O O O Hf Hf O O O O O O Hf Hf O O Hf O Hf O O Hf Hf O Hf Hf O O Hf O Hf O O Hf O O O O O O Hf O Hf O O Hf O O O Hf O Hf Hf O O Hf Hf O O Dy O O Dy Dy Dy O O O", "tags": "1110110010000111110001001100101010111010100110110100000000110000011111112122121211122221112122111121111112211221122212222121222211221112112221121111111111", "positions_angstrom": [[4.201, 6.07, 14.646], [10.208, 4.141, 9.539], [1.452, 0.692, 9.504], [2.556, 7.418, 8.819], [5.446, 6.939, 15.212], [8.172, 9.662, 15.086], [2.048, 0.667, 7.992], [3.734, 3.728, 6.058], [5.01, 8.489, 15.417], [0.396, 8.59, 7.774], [4.088, 7.032, 8.469], [5.14, 9.681, 6.94], [4.251, 5.845, 7.381], [0.77, 9.865, 15.305], [4.889, 9.068, 12.302], [10.479, 2.672, 11.896], [0.316, 7.206, 10.025], [2.776, 0.218, 13.675], [7.866, 5.01, 7.669], [4.957, 4.532, 6.743], [5.914, 10.472, 8.141], [8.343, 10.394, 9.15], [1.022, 4.642, 8.632], [4.654, 8.32, 7.679], [9.847, 10.136, 13.184], [6.397, 8.936, 10.271], [7.579, 8.41, 7.97], [7.849, 2.363, 8.409], [8.841, 2.403, 12.22], [9.134, 9.117, 5.898], [2.5, 1.3, 10.538], [1.551, 3.405, 7.72], [6.838, 4.6, 9.923], [1.189, 8.236, 9.122], [7.545, 8.705, 12.634], [1.316, 6.302, 10.961], [6.511, 6.713, 11.607], [7.139, 3.821, 8.489], [2.305, 4.106, 15.076], [9.204, 5.132, 5.526], [2.719, 5.687, 15.205], [6.347, 9.361, 5.864], [3.873, 10.435, 6.266], [1.946, 5.172, 9.888], [6.198, 8.378, 11.766], [7.524, 7.031, 5.783], [5.083, 4.569, 11.87], [10.436, 1.363, 9.318], [2.306, 0.413, 6.408], [1.331, 9.605, 9.955], [7.704, 5.474, 6.121], [7.001, 9.549, 8.964], [0.225, 5.644, 5.914], [2.143, 3.384, 6.178], [7.676, 8.526, 6.344], [5.615, 3.677, 7.96], [6.231, 4.824, 5.714], [2.024, 1.841, 5.675], [4.793, 6.423, 9.8], [8.316, 1.631, 10.926], [0.423, 7.21, 5.458], [0.58, 5.734, 7.508], [1.295, 9.807, 5.743], [1.266, 4.502, 5.349], [0.193, 8.676, 6.183], [5.755, 5.498, 10.737], [10.128, 4.069, 11.155], [8.811, 1.389, 9.408], [0.214, 5.413, 11.849], [8.744, 9.048, 13.643], [0.666, 2.153, 14.624], [5.321, 3.279, 12.898], [9.512, 6.506, 20.582], [6.156, 3.776, 14.221], [7.762, 9.259, 22.355], [6.014, 7.97, 21.976], [5.824, 8.963, 17.814], [2.516, 3.986, 20.392], [2.873, 8.772, 17.448], [4.266, 1.576, 22.414], [9.215, 2.432, 16.372], [6.82, 6.504, 14.438], [6.87, 3.425, 17.25], [9.518, 2.727, 21.98], [0.763, 0.142, 20.881], [6.02, 3.978, 20.395], [0.768, 1.576, 22.409], [4.208, 0.536, 18.734], [0.471, 7.981, 17.84], [8.129, 8.124, 17.845], [9.512, 7.971, 21.974], [9.464, 6.597, 18.257], [4.259, 9.26, 22.35], [7.763, 6.818, 22.402], [4.203, 3.107, 18.183], [9.637, 7.69, 13.71], [4.287, 6.456, 18.894], [5.955, 6.208, 16.643], [7.764, 5.387, 20.876], [7.598, 9.873, 17.096], [7.666, 5.807, 18.884], [8.878, 4.621, 14.448], [6.146, 7.073, 18.452], [0.878, 0.553, 18.759], [2.37, 6.939, 18.352], [4.261, 6.82, 22.402], [4.264, 4.016, 22.347], [2.594, 1.912, 14.665], [1.061, 9.701, 17.194], [0.759, 9.261, 22.346], [4.262, 5.389, 20.876], [7.286, 4.621, 15.67], [7.747, 0.832, 18.674], [7.768, 1.574, 22.416], [4.264, 0.142, 20.888], [0.765, 4.017, 22.343], [2.635, 2.051, 18.452], [6.018, 9.229, 20.397], [2.514, 6.509, 20.578], [6.018, 2.724, 21.982], [2.516, 1.256, 20.593], [2.146, 7.243, 11.902], [6.013, 6.502, 20.585], [0.768, 5.714, 18.83], [2.511, 9.232, 20.392], [9.516, 3.981, 20.392], [2.517, 2.728, 21.978], [6.017, 1.253, 20.6], [4.411, 9.913, 16.792], [9.594, 0.101, 17.049], [9.514, 1.257, 20.596], [7.765, 0.139, 20.889], [0.887, 2.921, 17.808], [9.145, 5.417, 16.784], [2.692, 5.886, 16.82], [2.513, 7.972, 21.971], [2.83, 1.012, 16.574], [5.919, 2.098, 18.25], [0.763, 5.391, 20.87], [7.768, 4.015, 22.35], [9.508, 9.232, 20.395], [9.71, 1.811, 18.182], [9.707, 0.862, 14.919], [0.764, 6.821, 22.398], [5.828, 1.995, 12.083], [10.618, 4.108, 15.752], [5.98, 0.757, 16.665], [1.583, 6.676, 14.653], [4.07, 0.665, 11.941], [8.396, 6.061, 12.954], [1.32, 8.515, 13.521], [8.496, 1.882, 13.664], [3.841, 2.696, 13.351], [8.569, 4.045, 11.787]]}, "notes_on_the_results": {"known_limit": "Where our DFT code holds a lanthanide's 4f shell in the core, it uses pslibrary's PAW files with an added f projector. That projector was set by agreement with VASP, so a repeat in VASP isn't wholly independent. "}, "run_times": ["melt and quench of 2 cells with the learned potential PET-MAD, 64 runs (154 atoms): 2,453 to 8,651 s each on 4 vCPUs (AMD EPYC, Intel Xeon).", "r²SCAN relaxation in our DFT code, 128 runs (154 atoms): 119 to 1,497 s each on 16 vCPUs (AMD EPYC, Intel Xeon).", "HSE06 single point in our DFT code, 4 runs (154 atoms): 420 to 805 s each on 16 vCPUs (AMD EPYC, Intel Xeon)."]}